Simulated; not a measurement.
{"formula": "SnBr2", "space_group": "P6_3/m", "property": "spin–orbit splittings at the band edges", "method": {"name": "r²SCAN with spin–orbit coupling", "program": "dft", "known_error": "In our tests on 11 semiconductors with no atom heavier than tellurium, r²SCAN's split-off energies were typically 5% under the measured ones (in Carrier and Wei, arXiv:cond-mat/0403409), while its gaps are usually too narrow, and its spin splittings have had only one test against measurement (Sakano et al., arXiv:1205.3005)."}, "notes": ["The bands, and so the gap, were made self-consistent with spin–orbit coupling, with no atom moved.", "The crystal has an inversion, which with time reversal keeps every level twofold, so no band's spins are split.", "Coordinates of k are in the reciprocal axes of the conventional cell.", "The remaining notes are on the crystal's structure and ground state.", "The gap of a halide in r²SCAN+rVV10 is typically 25 to 35% too narrow, by our tests."], "values": {"r²SCAN_gap_without_the_coupling_eV": 2.77, "r²SCAN_gap_with_the_coupling_eV": 2.68, "valence_top_at": "near k = (0.17, 0, 0)", "conduction_bottom_at": "M", "valence_spin_splitting_meV": 0, "valence_spin_splitting_coefficient_α_eV_Å": 0, "conduction_spin_splitting_meV": 0, "conduction_spin_splitting_coefficient_α_eV_Å": 0}, "measured": ["Measured on SnBr2 (Pnma): band gap 3.5 eV (single crystal, 300 K, optical absorption).", "Measured on SnBr2 (Pnma): band gap 3.4 eV.", "Measured on SnBr2 (Pnma): band gap 3.4 eV (powder, 300 K, diffuse reflectance)."], "structure": {"cell": {"a": 12.351, "c": 4.326}, "sites": [["Sn", "6h", 0.1061, 0.4138, 0.25], ["Br", "6h", 0.2417, 0.2344, 0.25], ["Br", "6h", 0.5177, 0.1358, 0.25]], "relaxed_in": "r²SCAN+rVV10", "starting_structure": "a calculated one from the Materials Project"}, "ground_state": {"method": "r²SCAN+rVV10", "program": "dft", "energy_above_hull_meV_per_atom": 0, "magnetic_order": "none"}, "notes_on_the_results": {"notes": ["Without the coupling, neither edge is a threefold level that lies clear of the other bands, so no split-off energy is given."]}, "run_times": {"this_property": ["r²SCAN single point, 2 runs (18 atoms): 9 s (24 k-points) and 15 s (81 k-points) on 4 vCPUs (AMD EPYC).", "r²SCAN single point with band energies (18 atoms, 24 k-points, bands at 37 k-points): 11 s on 16 vCPUs (AMD EPYC).", "r²SCAN single point with band energies (18 atoms, 24 k-points, bands at 7 k-points): 14 s on 4 vCPUs (AMD EPYC).", "r²SCAN+SOC single point with band energies (18 atoms, 24 k-points, with a search for the band edges over many further k-points): 19 s on 16 vCPUs (AMD EPYC).", "Together these used 11 vCPU-minutes."]}}